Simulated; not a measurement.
{"formula": "K2HgCl4·H2O", "space_group": "Pbam", "property": "Bader charges", "method": {"name": "r²SCAN, with Bader's analysis of the density", "program": "our DFT code", "known_error": "In our tests on over 100 crystals, our DFT code's and VASP's mean charges of an element differed by 0.01 e in the median, and by about 0.3 e at most, in perchlorates, where our DFT code's match a calculation with all the electrons."}, "notes": ["Sites are numbered by element in the order of the structure's list, and are given only where an element's atoms differ by 0.05 e or more.", "A Bader charge is not an oxidation state: in a salt it's usually smaller, and in an alloy it also counts how the atoms share the space.", "Our own script averages the atoms' charges, and gives any maximum of the density on a bond between two like atoms of a non-metal or metalloid to those atoms.", "The values leave out spin–orbit coupling.", "The remaining notes are on the crystal's structure and ground state.", "The gap in r²SCAN is typically 20 to 30% too narrow, by our tests."], "values": {"mean_charges_e": {"K": 0.87, "Hg": 0.92, "O": -1.24, "H": 0.59, "Cl": -0.65}, "charges_of_unlike_sites_e": {"Cl1": -0.67, "Cl2": -0.77, "Cl3": -0.59}, "mean_basin_volumes_Å3": {"K": 20.4, "Hg": 22.0, "O": 18.9, "H": 2.3, "Cl": 31.9}}, "structure": {"cell": {"a": 8.25, "b": 11.718, "c": 8.847}, "sites": [["K", "4g", 0.0807, 0.3436, 0], ["K", "4h", 0.1028, 0.3068, 0.5], ["Hg", "4e", 0, 0, 0.2304], ["O", "4f", 0, 0.5, 0.2317], ["H", "8i", 0.0879, 0.5232, 0.2983], ["Cl", "4g", 0.2041, 0.0764, 0], ["Cl", "4h", 0.2494, 0.0602, 0.5], ["Cl", "8i", 0.1189, 0.8119, 0.2527]], "relaxed_in": "r²SCAN", "starting_structure": "a measured one from the Crystallography Open Database"}, "ground_state": {"method": "r²SCAN", "program": "our DFT code", "energy_above_hull_meV_per_atom": 0, "magnetic_order": "none"}, "run_times": {"this_property": ["Our DFT code, r²SCAN single point with Bader charges (40 atoms, 54 k-points): 2.9 min on 16 vCPUs (Intel Xeon)."]}}